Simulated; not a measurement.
{"material": "amorphous Zr₆₇B₂₂Nb₁₁", "nominal_atomic_percent": {"B": 22.0, "Nb": 11.0, "Zr": 67.0}, "how_its_cells_were_made": "The learned potential PET-MAD-S 1.6 cooled 6 melts of about 100 atoms (starting temperature 3900 to 4400 K) at 110 to 120 K/ps, with its pressure corrected to DFT's, to 45% of their starting temperature, and then to 300 K in a few ps. VASP, in r²SCAN at one k-point, without spin, then relaxed each glass's atoms and volume at 0 K. So fast a quench leaves more disorder than a real glass has, and the composition may really crystallise or unmix.", "cell": "Number 4 of 6. One cell's values scatter about the glass's.", "atoms_in_the_cell": {"B": 23, "Nb": 11, "Zr": 69}, "structure": {"method": "A learned potential's quench, relaxed in r²SCAN by VASP.", "cubic_cell_side_angstrom": 12.479, "positions_angstrom": {"B": [[9.62, 12.45, 11.95], [8.83, 3.07, 10.97], [4.67, 0.74, 5.62], [11.23, 0.63, 7.08], [2.55, 3.79, 8.86], [10.29, 7.87, 10.37], [2.16, 8.23, 5.86], [0.78, 9.09, 6.64], [3.03, 0.06, 2.25], [5.08, 2.41, 5.82], [6.96, 7.48, 9.37], [5.05, 10.74, 0.43], [3.33, 5.43, 8.59], [0.15, 1.17, 6.29], [10.69, 4.15, 7.91], [2.3, 9.93, 6.3], [6.63, 9.65, 4.12], [11.88, 11.06, 9.57], [4.79, 7.15, 0.17], [1.46, 9.88, 0.09], [11.8, 4.81, 6.84], [11.11, 10.01, 3.35], [3.63, 4.39, 10.07]], "Nb": [[12.07, 11.44, 11.94], [11.75, 8.93, 8.52], [11.98, 9.19, 1.34], [7.48, 11.01, 8.77], [1.86, 6.81, 3.96], [8.33, 11.36, 4.05], [10.11, 10.99, 7.7], [0.22, 6.92, 6.2], [8.87, 8.38, 8.69], [12.47, 8.67, 11.09], [1.52, 3.65, 11.27]], "Zr": [[10.14, 11.64, 1.72], [0.98, 0.77, 10.15], [4.28, 9.15, 4.88], [5.2, 1.11, 0.51], [1.98, 2.01, 0.87], [3.93, 1.96, 3.58], [1.67, 7.15, 0.84], [0.61, 11.45, 7.3], [9.66, 6.04, 6.31], [7.77, 0.91, 10.5], [11.2, 7.07, 2.89], [11.3, 6.18, 8.86], [3.63, 8.96, 11.64], [0.71, 1.89, 3.97], [0.61, 11.89, 2.12], [11.47, 6.26, 11.97], [7.63, 8.98, 6.23], [10.56, 2.72, 5.97], [3.7, 11.63, 7.67], [11.26, 12.0, 4.87], [4.99, 3.88, 7.96], [12.4, 4.4, 1.42], [6.16, 11.32, 5.96], [7.49, 3.65, 5.87], [4.16, 6.72, 6.55], [6.88, 6.19, 0.86], [10.77, 8.98, 5.71], [4.99, 6.44, 10.14], [6.25, 3.65, 2.14], [8.15, 1.45, 1.03], [3.9, 4.7, 0.13], [8.46, 5.92, 10.49], [2.74, 1.89, 6.71], [6.72, 8.79, 11.29], [11.13, 3.68, 10.44], [10.56, 0.76, 9.52], [2.33, 8.22, 8.28], [9.74, 10.38, 10.65], [1.91, 4.78, 6.65], [1.61, 5.98, 10.11], [9.29, 8.14, 0.22], [9.31, 4.32, 0.54], [2.97, 9.81, 2.12], [8.91, 4.92, 3.37], [11.9, 4.66, 4.39], [6.99, 1.43, 4.25], [8.88, 9.03, 3.06], [2.67, 11.88, 4.72], [8.49, 3.46, 8.54], [6.95, 6.15, 7.47], [6.38, 3.54, 11.17], [4.26, 6.79, 2.58], [5.32, 11.63, 2.96], [6.02, 1.25, 7.77], [2.9, 11.9, 12.36], [4.86, 4.59, 4.75], [2.36, 4.32, 2.99], [0.85, 9.45, 4.21], [5.18, 11.58, 10.48], [7.5, 11.19, 0.35], [1.82, 10.51, 9.98], [5.37, 9.06, 8.44], [8.69, 0.64, 6.76], [5.96, 8.92, 1.84], [3.81, 1.89, 10.06], [10.14, 2.08, 3.08], [11.19, 1.71, 0.11], [6.92, 6.98, 4.24], [0.25, 2.84, 8.16]]}}, "density": {"method": "The volume that VASP's r²SCAN gave after the learned potential's quench.", "known_error": "Against 31 measured amorphous metals it was 3% high on average, and its root-mean-square error in a change was 9%.", "g_per_cm3": 6.46}, "resistivity": {"method": "Calculated by the Kubo–Greenwood formula, in r²SCAN without spin, by our plane-wave PAW DFT code, at 500 eV on a shifted 3×3×3 mesh. The formula's delta function is broadened to a half-width of 0.1 eV at 1/e of its height. The conductivity is averaged over the axes. The structure is VASP's relaxed one, with no thermal motion, so the temperature enters only by the Fermi function. Spin–orbit coupling, localisation beyond the cell, and a real sample's impurities, voids and surfaces are left out.", "known_error": "It narrowly missed our bar on 93 measured amorphous metals with under 40% of Mn, Fe and Co. It was about 10% low on average, and the root-mean-square error of the logarithm was 26% (32% among films), against 53% for one constant. By a split made afterwards, the 71 that are based on transition metals give 21% against 28%, with 83% of clearly different pairs in the right order, where our bar is 85%. All ten that measure over 300 µΩ cm came out at 0.4 to 0.7 of that. Only one of the 93 held nitrogen, and none was a boride or phosphide of an early transition metal.", "at_300_k_microohm_cm": 162.0, "at_other_broadenings_microohm_cm": {"0.05 eV": 167.0, "0.2 eV": 162.0, "0.4 eV": 159.0}, "notes_on_the_results": {"cautions": ["Among the checked alloys that were calculated at 100 to 200 µΩ cm, one constant did as well as this method (22%), so a small difference from another such alloy may not be real."]}}, "density_of_states": {"method": "Our sums over the same levels, in r²SCAN without spin, by our plane-wave PAW DFT code, each broadened by exp(−x²/s²) with s = 0.15 eV, and counting both spins.", "known_error": "It wasn't checked against measurements. A measured Sommerfeld coefficient is larger than the bare one, by the electrons' coupling to vibrations and spins.", "at_the_fermi_level_per_ev_and_atom": 0.87}, "run_times": ["r²SCAN ground state and Kubo–Greenwood sums in our DFT code (103 atoms): 284 s on 16 vCPUs (AMD EPYC)."]}